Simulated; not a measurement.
{"formula": "LaNi4CuGa2", "space_group": "R-3m", "property": "optical response and colour of a metal", "method": {"name": "r²SCAN", "program": "dft", "known_error": "In our tests on 21 metals, its reflectance near 633 nm missed the measured one by 4 percentage points in the median, but by 19 to 28 in copper, TiN and AuAl₂, and in an earlier test by 38 in VN."}, "notes": ["The spectrum is that of independent particles, without local fields or spin–orbit coupling. The free electrons' damping isn't calculated, but taken as 0.1 eV. The transitions between bands are smeared by 0.1 eV, and their lifetimes, which would smooth peaks and dips, are left out.", "A reflectance is a flat surface's at normal incidence, and the colour is that of its mirror reflection in daylight. They and ε are means over polarisations. The film is free-standing and has that mean ε, and the sunlight is AM1.5G. The sphere is far smaller than the wavelength, and a value for a range is a mean over photon energy.", "r²SCAN misplaces the f levels of La, so the transitions from or to them are unreliable.", "The lowest plasmon is taken as the first energy at which ε₁ rises through zero with an ε₂ under 2, or under 5 if that zero is sharp. The strongest peak of energy loss can lie far higher. Over 8 eV ε₁ often grazes zero, so the plasmon can be many eV wide, and another zero could have counted. Its energy hasn't been tested against measurement."], "structure": {"cell": {"a": 3.996, "c": 25.419}, "sites": [["La", "3a", 0, 0, 0], ["Ni", "6c", 0, 0, 0.132], ["Ni", "6c", 0, 0, 0.4083], ["Cu", "3b", 0, 0, 0.5], ["Ga", "6c", 0, 0, 0.2318]], "relaxed_in": "r²SCAN", "starting_structure": "a calculated one from the Alexandria database"}, "values": {"unscreened_plasma_energy_of_free_electrons_eV": 4.41, "least_unscreened_plasma_energy_over_polarisations_eV": 3.63, "polarisation_of_plasmon_and_onset": "across c", "lowest_plasmon_eV": 13.49, "interband_onset_eV": null, "reflectance_percent": {"450 nm": 52, "550 nm": 62, "633 nm": 63, "650 nm": 63}, "permittivity_at_633_nm": {"ε1": -8.6, "ε2": 19}, "interband_ε2": {"0.5 eV": 74, "0.75 eV": 55, "1 eV": 45, "1.25 eV": 33, "1.5 eV": 23, "2 eV": 18, "3 eV": 9.9, "5 eV": 6.1}, "plasmonic_quality_−ε1/ε2_at_633_nm": 0.45, "colour_CIELAB": {"L*": 83, "a*": -2, "b*": 8, "C*": 9}, "sunlight_absorbed_by_an_opaque_piece_percent": 35, "daylight_through_a_10_nm_film_percent": 27, "width_of_hyperbolic_range_eV": 0.0, "absorption_of_a_small_sphere_in_water_um2_per_um3": {"400 to 700 nm": 21, "700 to 1350 nm": 4.5}, "mean_interband_ε2_from_800_to_2500_nm": 44}, "ground_state": {"method": "r²SCAN", "program": "dft", "energy_above_hull_meV_per_atom": 66, "magnetic_order": "none"}, "notes_on_the_results": {"notes": ["The free electrons' plasma energy is 4.41 eV (4.7 across c and 3.6 along c). The plasmon is given for light polarised across c, where the crystal conducts best. With the transitions between bands, the lowest plasmon lies at 13.49 eV, where that polarisation's ε₁ rises through zero and ε₂, with the free electrons' part, is 0.96.", "For light polarised across c, the ε₂ of the transitions between bands is already over 1 at 0.3 eV, the lowest energy that is looked at, so no onset is given. A clear window, in which it stays under 1 just above the plasmon, is looked for only where the plasmon lies under 5 eV.", "The absorption of a small sphere of it in water has no strong, clear peak between 0.5 and 5 eV, but rises to 71 μm² per μm³ by 5 eV. The sphere's plasmon needs ε₁ near −3.5 and a small ε₂.", "From 3.71 eV to 6.17 eV, ε₁ is negative for one polarisation and positive for another, and that is the widest of several such stretches. But to count as hyperbolic it has to be larger in size than ε₂ in both, and no such range is 0.05 eV wide. Within that stretch it comes nearest at 5.14 eV, where ε is −1.2 + 5.6i across c and 1.3 + 6.2i along c."]}, "run_times": {"this_property": ["r²SCAN single point with independent-particle optics (8 atoms, 578 k-points, 289-point k-mesh for the optics, 135 bands, k·p interpolation between the k-points): 2.0 min on 4 vCPUs (AMD EPYC)."]}}